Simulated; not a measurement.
{"material": "amorphous SiO₂/largely crystalline HfO₂ with an oxide layer of 50% Sm and 50% Te", "family": "dipole layers between amorphous silica and largely crystalline hafnia", "design": {"dopant": "Sm", "codopant": "Te", "share": 50}, "added_cations_1e14_per_cm2": {"Sm": 3.63, "Te": 3.63}, "method": "Learned potentials made this structure. NEP89 quenched the two films, and PET-MAD relaxed them, and then, with every mass set to 25 u, melted the middle of the stack at 5000 K, held it at 3200 K for 4.5 ps, cooled it to 1400 K in 9 ps and then to 100 K, and relaxed it. r²SCAN in our DFT code at 500 eV (PAW, Γ point, dipole correction) then relaxed it for up to 12 steps, towards 0.12 eV/Å. Atoms tagged 0 stayed where the potentials put them, and those tagged 2 moved as one body. The undoped stacks' and crystalline oxides' values were calculated beforehand in our DFT code, with the same PAW files. A threshold shift is the vacuum step of a blank, which is the same stack with a layer of HfO₂, less this stack's. The learned potential is poor for open 4f shells, so it melted Y in place of Sm, and only the DFT relaxation tells the two apart. There Sm is trivalent, with its 4f electrons held in the core, so their levels are left out of the gap.", "check_against_measurements": "This method missed its check: for six elements, differences between mean shifts were 0.32 V off, where 0.25 was allowed and predicting no change gives 0.44. That supports a large change's direction, and not its size. The other quantities are unchecked. No measured shift was compared for Sm. No measured shift was compared for Te.", "limits": "There is no silicon channel, gate metal or fixed charge, and the layer was put at the interface by hand. The potentials have no explicit long-range electrostatics. PET-MAD's energies favour large dipoles more than r²SCAN's do, so it probably exaggerates differences between layers. The slab's free faces can set its gap. The melt's height is fixed by an assumed volume for each oxide, which the added thickness mostly repeats.", "note": "This is one small glass. Its step scatters from glass to glass by 0.6 to 1.2 V, depending on the layer, so only the mean of many is a prediction. A state's shares are as our DFT code divides it among the atoms, and another division would give other shares.", "caution": "Some of these results are doubtful; see the notes after them.", "zero_of_the_shifts": "The blank only adds HfO₂ to HfO₂, which should shift nothing, yet its vacuum step lies 0.26 ± 0.05 V from that of the stack with no layer, for an unknown cause. So the zero of these shifts is unsure by about that much, and those from the blank were mostly more negative than the measured ones.", "threshold_shift_of_all_cells_V": {"mean": -0.492, "standard_error": 0.078, "cells": 128, "mean_from_the_stack_with_no_layer": -0.228}, "r2SCAN": {"vacuum_step_hafnia_less_silica_eV": -1.551, "slab_gap_eV": 3.662, "highest_filled_state_shares": {"O": 0.8, "Si": 0.0, "Hf": 0.03, "Sm": 0.02, "Te": 0.15}, "lowest_empty_state_shares": {"O": 0.45, "Si": 0.0, "Hf": 0.05, "Sm": 0.03, "Te": 0.46}, "threshold_shift_V": -0.042, "largest_force_left_eV_per_angstrom": 0.409, "dopants": {"Sm": {"effective_coordination_number": 4.82, "oxygen_bond_angstrom": 2.294, "share_of_its_oxygens_on_Si": 0.35, "share_of_its_oxygens_on_Hf": 0.45}, "Te": {"effective_coordination_number": 2.99, "oxygen_bond_angstrom": 1.892, "share_of_its_oxygens_on_Si": 0.17, "share_of_its_oxygens_on_Hf": 0.5}}, "Si_O_Si_bridges": 44, "oxygens_on_one_Si": 8, "O_O_bonds": 0}, "structure_from_the_learned_potentials": {"cell_angstrom": [10.5, 10.5, 30.0], "elements": "O O O Si O Si O Si O O O Si Si O Si O Si O O Si O O O Si Si O O O Si Si O Si O Si O Si O Si O Si O O Si O Si O O O O Si O O O O O O O O O O Si O Si O Si O O O O O Si O O O O O Hf O Hf Hf Hf Hf O O O O Hf O O Hf O O Hf O O Hf O O Hf O O O Hf O O O O Hf O Hf Hf O O O Hf O Hf O Hf O Hf O O Hf O O O O O O O O O O Hf Hf O Hf O Hf O O Hf O O O Sm O Te O O O Sm O O Sm O O Te O Te O O O Sm Te", "tags": "0001011001011100000101101101110001101010100110110100101011000011010100011111211122112121222222122211211121212212221112121112222121121121221221121111111111111111111111", "positions_angstrom": [[5.747, 2.725, 7.797], [1.735, 3.892, 5.829], [0.318, 4.396, 7.975], [6.275, 3.061, 9.272], [6.294, 5.914, 7.658], [4.893, 3.929, 11.683], [1.519, 3.677, 10.204], [0.259, 4.372, 6.348], [9.318, 0.576, 5.567], [8.159, 5.973, 12.453], [5.131, 6.697, 5.562], [9.749, 9.808, 10.966], [0.658, 4.895, 9.546], [10.388, 8.426, 15.02], [8.843, 1.992, 6.227], [10.344, 5.91, 5.945], [7.461, 5.685, 8.76], [9.013, 8.357, 6.207], [1.593, 8.544, 7.931], [6.604, 9.176, 11.194], [6.5, 4.325, 5.606], [5.684, 8.971, 9.864], [10.384, 10.189, 12.402], [5.953, 2.95, 6.208], [1.514, 7.993, 9.456], [6.345, 7.871, 12.127], [3.918, 0.04, 8.794], [9.996, 5.185, 10.699], [9.685, 5.426, 12.317], [4.243, 8.97, 9.141], [9.634, 3.344, 5.737], [9.035, 6.769, 6.409], [1.346, 0.962, 8.6], [2.236, 2.815, 11.419], [8.047, 1.631, 12.507], [6.416, 5.857, 6.028], [0.321, 8.72, 10.3], [2.049, 9.017, 6.448], [6.75, 1.795, 10.145], [10.226, 0.905, 8.63], [7.082, 6.428, 10.125], [4.352, 7.884, 7.9], [3.193, 3.701, 6.557], [1.391, 6.369, 9.432], [6.781, 6.362, 11.724], [0.735, 9.336, 5.591], [2.974, 8.461, 10.101], [5.621, 2.648, 12.373], [9.304, 1.963, 7.796], [6.656, 1.535, 11.772], [8.743, 6.346, 7.982], [9.842, 10.011, 7.904], [3.322, 3.899, 12.046], [4.4, 3.028, 5.644], [8.219, 9.258, 10.914], [3.531, 5.275, 7.038], [5.078, 3.813, 10.066], [2.92, 1.399, 11.058], [7.236, 1.981, 5.892], [2.794, 10.474, 6.556], [9.833, 9.723, 6.303], [7.792, 6.409, 5.454], [0.868, 7.386, 14.17], [1.309, 0.48, 14.652], [3.943, 6.858, 6.664], [9.782, 0.738, 10.158], [7.516, 4.09, 9.076], [0.133, 6.663, 12.936], [2.828, 7.73, 5.851], [3.059, 2.506, 7.679], [2.815, 0.906, 7.909], [6.068, 0.011, 11.941], [2.257, 2.688, 20.866], [7.855, 2.4, 18.58], [2.223, 8.208, 13.843], [1.251, 2.264, 12.603], [0.449, 5.557, 24.116], [2.114, 4.128, 17.016], [9.207, 3.93, 19.114], [0.467, 1.34, 20.374], [2.2, 8.221, 23.011], [7.448, 5.558, 24.116], [5.836, 5.134, 16.825], [9.186, 7.968, 20.894], [7.449, 6.81, 22.532], [0.422, 10.469, 18.816], [9.198, 8.221, 23.014], [5.786, 2.642, 20.775], [7.446, 4.086, 22.728], [5.695, 2.97, 23.018], [0.447, 9.336, 22.728], [9.196, 4.41, 24.543], [7.449, 0.305, 24.122], [7.446, 1.559, 22.54], [7.502, 7.886, 18.966], [0.448, 0.304, 24.122], [5.702, 9.658, 24.544], [2.198, 4.408, 24.546], [2.08, 9.151, 19.056], [2.122, 7.985, 20.875], [7.451, 9.339, 22.725], [5.7, 7.928, 20.836], [7.469, 6.476, 20.414], [0.372, 7.932, 18.869], [5.693, 1.602, 24.494], [9.999, 4.921, 17.398], [2.196, 6.85, 24.484], [0.42, 6.741, 20.503], [5.698, 6.853, 24.486], [3.947, 5.557, 24.114], [2.356, 3.857, 19.075], [3.944, 4.084, 22.726], [9.196, 9.656, 24.546], [9.199, 1.6, 24.494], [5.725, 9.006, 19.102], [4.166, 10.443, 18.283], [7.889, 1.013, 17.023], [2.195, 1.598, 24.497], [9.156, 9.24, 19.112], [5.695, 4.412, 24.54], [4.022, 1.336, 20.428], [5.684, 5.479, 20.56], [5.332, 6.92, 14.797], [2.196, 2.967, 23.021], [0.448, 6.809, 22.531], [3.948, 6.81, 22.531], [2.2, 9.655, 24.541], [9.138, 2.701, 20.843], [9.2, 6.851, 24.488], [2.046, 9.094, 16.894], [9.17, 0.191, 20.568], [0.448, 1.557, 22.539], [3.844, 5.211, 18.849], [7.288, 10.437, 18.834], [9.196, 2.97, 23.02], [3.919, 6.524, 20.388], [3.945, 1.558, 22.539], [5.701, 8.221, 23.012], [9.425, 5.402, 20.489], [3.95, 0.305, 24.122], [3.952, 9.337, 22.728], [7.596, 5.088, 18.911], [7.396, 1.296, 20.428], [0.448, 4.084, 22.729], [9.849, 4.165, 13.272], [3.83, 8.027, 19.032], [9.792, 1.993, 13.543], [1.925, 5.416, 20.335], [0.452, 9.989, 16.038], [9.106, 1.726, 15.704], [5.965, 1.419, 16.595], [1.325, 6.243, 15.347], [2.021, 0.08, 12.556], [4.276, 10.133, 15.336], [8.846, 9.728, 17.094], [5.689, 4.084, 18.787], [5.599, 5.328, 12.11], [3.902, 2.55, 18.794], [6.561, 6.72, 16.189], [5.589, 0.084, 20.559], [0.636, 4.503, 15.956], [0.495, 2.829, 18.964], [2.327, 0.181, 20.392], [5.567, 8.113, 17.124], [3.671, 8.077, 15.568], [4.133, 0.96, 16.634]]}, "structure_after_r2SCAN": {"cell_angstrom": [10.5, 10.5, 30.0], "elements": "O O O Si O Si O Si O O O Si Si O Si O Si O O Si O O O Si Si O O O Si Si O Si O Si O Si O Si O Si O O Si O Si O O O O Si O O O O O O O O O O Si O Si O Si O O O O O Si O O O O O Hf O Hf Hf Hf Hf O O O O Hf O O Hf O O Hf O O Hf O O Hf O O O Hf O O O O Hf O Hf Hf O O O Hf O Hf O Hf O Hf O O Hf O O O O O O O O O O Hf Hf O Hf O Hf O O Hf O O O Sm O Te O O O Sm O O Sm O O Te O Te O O O Sm Te", "tags": "0001011001011100000101101101110001101010100110110100101011000011010100011111211122112121222222122211211121212212221112121112222121121121221221121111111111111111111111", "positions_angstrom": [[5.747, 2.725, 7.797], [1.735, 3.892, 5.829], [0.318, 4.396, 7.975], [6.27, 3.079, 9.267], [6.294, 5.914, 7.658], [4.98, 3.974, 11.698], [1.696, 3.799, 10.115], [0.259, 4.372, 6.348], [9.318, 0.576, 5.567], [8.387, 6.186, 12.352], [5.131, 6.697, 5.562], [9.753, 9.831, 10.997], [0.717, 4.918, 9.488], [11.155, 8.165, 14.631], [8.843, 1.992, 6.227], [10.344, 5.91, 5.945], [7.461, 5.685, 8.76], [9.013, 8.357, 6.207], [1.593, 8.544, 7.931], [6.601, 9.186, 11.11], [6.5, 4.325, 5.606], [5.757, 8.986, 9.736], [10.456, 10.209, 12.389], [5.953, 2.95, 6.208], [1.545, 8.013, 9.451], [6.291, 7.893, 12.022], [3.918, 0.04, 8.794], [9.995, 5.115, 10.555], [9.83, 5.456, 12.167], [4.287, 8.985, 9.095], [9.634, 3.344, 5.737], [9.035, 6.769, 6.409], [1.346, 0.962, 8.6], [2.418, 2.905, 11.284], [7.961, 1.471, 12.482], [6.416, 5.857, 6.028], [0.416, 8.809, 10.33], [2.049, 9.017, 6.448], [6.725, 1.796, 10.122], [10.226, 0.905, 8.63], [7.11, 6.423, 10.13], [4.352, 7.884, 7.9], [3.193, 3.701, 6.557], [1.418, 6.411, 9.418], [6.902, 6.406, 11.757], [0.735, 9.336, 5.591], [3.004, 8.533, 10.1], [5.626, 2.645, 12.374], [9.304, 1.963, 7.796], [6.58, 1.492, 11.731], [8.743, 6.346, 7.982], [9.842, 10.011, 7.904], [3.406, 3.997, 12.064], [4.4, 3.028, 5.644], [8.23, 9.278, 10.91], [3.531, 5.275, 7.038], [5.118, 3.876, 10.078], [3.22, 1.599, 10.797], [7.236, 1.981, 5.892], [2.794, 10.474, 6.556], [9.833, 9.723, 6.303], [7.792, 6.409, 5.454], [1.516, 7.051, 13.764], [2.348, 0.009, 14.179], [3.943, 6.858, 6.664], [9.796, 0.751, 10.165], [7.516, 4.09, 9.076], [0.534, 6.504, 12.592], [2.828, 7.73, 5.851], [3.059, 2.506, 7.679], [2.815, 0.906, 7.909], [5.942, -0.018, 11.83], [2.957, 2.276, 20.298], [8.537, 1.998, 18.086], [2.888, 7.744, 13.296], [1.399, 2.194, 12.319], [1.152, 5.124, 23.544], [2.812, 3.686, 16.421], [9.914, 3.508, 18.554], [1.18, 0.92, 19.816], [2.903, 7.789, 22.439], [8.151, 5.125, 23.544], [6.425, 5.246, 16.406], [9.889, 7.553, 20.317], [8.152, 6.377, 21.96], [1.17, 10.062, 18.265], [9.901, 7.788, 22.442], [6.464, 2.228, 20.21], [8.15, 3.653, 22.156], [6.398, 2.537, 22.446], [1.15, 8.904, 22.156], [9.9, 3.977, 23.971], [8.153, -0.127, 23.55], [8.149, 1.126, 21.968], [8.202, 7.474, 18.391], [1.151, -0.128, 23.55], [6.406, 9.226, 23.971], [2.901, 3.975, 23.974], [2.822, 8.75, 18.527], [2.843, 7.556, 20.3], [8.154, 8.906, 22.153], [6.41, 7.492, 20.288], [8.178, 6.048, 19.824], [1.101, 7.543, 18.302], [6.396, 1.169, 23.922], [10.761, 4.554, 16.899], [2.9, 6.417, 23.912], [1.12, 6.329, 19.927], [6.401, 6.42, 23.914], [4.65, 5.125, 23.542], [3.018, 3.45, 18.506], [4.648, 3.652, 22.154], [9.899, 9.224, 23.974], [9.903, 1.167, 23.922], [6.417, 8.639, 18.606], [4.814, 10.091, 17.85], [8.473, 0.616, 16.547], [2.899, 1.165, 23.925], [9.89, 8.849, 18.539], [6.399, 3.979, 23.968], [4.717, 0.93, 19.855], [6.404, 5.057, 19.908], [6.516, 6.824, 14.307], [2.899, 2.534, 22.449], [1.151, 6.376, 21.959], [4.652, 6.377, 21.958], [2.904, 9.223, 23.969], [9.843, 2.294, 20.295], [9.904, 6.418, 23.916], [2.809, 8.804, 16.35], [9.888, -0.212, 19.995], [1.151, 1.125, 21.967], [4.494, 4.792, 18.278], [7.98, 10.039, 18.332], [9.899, 2.537, 22.448], [4.627, 6.086, 19.796], [4.648, 1.126, 21.967], [6.404, 7.789, 22.44], [10.126, 4.983, 19.924], [4.653, -0.128, 23.549], [4.656, 8.905, 22.155], [8.35, 4.704, 18.275], [8.092, 0.908, 19.892], [1.151, 3.652, 22.157], [9.897, 4.2, 13.139], [4.57, 7.593, 18.436], [9.886, 1.972, 13.242], [2.6, 4.997, 19.779], [1.299, 9.727, 15.535], [9.7, 1.587, 15.446], [6.525, 1.307, 16.315], [1.92, 5.842, 14.859], [2.278, -0.071, 11.946], [5.207, 9.883, 14.902], [9.569, 9.415, 16.573], [6.394, 3.664, 18.042], [5.789, 5.296, 12.166], [4.532, 2.134, 18.21], [7.51, 6.629, 15.856], [6.283, -0.325, 20.058], [1.308, 4.094, 15.427], [1.184, 2.397, 18.396], [3.023, -0.245, 19.895], [6.456, 8.074, 16.57], [4.597, 7.798, 14.872], [4.754, 0.639, 16.194]]}, "notes_on_the_results": {"known_limit": "Where our DFT code holds a lanthanide's 4f shell in the core, it uses pslibrary's PAW files with an added f projector. That projector was set by agreement with VASP, so a repeat in VASP isn't wholly independent. "}, "run_times": ["melt and quench of 2 cells with the learned potential PET-MAD, 64 runs (166 atoms): 2,149 to 7,914 s each on 4 vCPUs (AMD EPYC, Intel Xeon).", "r²SCAN relaxation in our DFT code, 128 runs (166 atoms): 129 to 959 s each on 16 vCPUs (AMD EPYC, Intel Xeon).", "HSE06 single point in our DFT code, 4 runs (166 atoms): 522 to 1,186 s each on 16 vCPUs (AMD EPYC, Intel Xeon)."]}